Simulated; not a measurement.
{"formula": "Ni5Zn2GaB2", "space_group": "P4/mbm", "property": "plasma frequency and Fermi velocity", "method": {"name": "r²SCAN", "program": "The DFT code and BoltzTraP2 26.3.1", "known_error": "In our tests on 28 metals, its plasma frequencies missed the measured ones by 13% in the median and were mostly too high, most of all in the magnets Fe and FeSn, at 1.7 and 2.6 times the measured."}, "notes": ["BoltzTraP2 interpolated the bands from 672 irreducible k-points. The sums over the Fermi surface are at 300 K, without spin–orbit coupling. The plasma frequency is Drude's, unscreened. All electrons are taken to have one mean free path λ, which isn't calculated. Correlations that make electrons heavier are left out."], "structure": {"cell": {"a": 8.628, "c": 2.8}, "sites": [["Ni", "2c", 0, 0.5, 0.5], ["Ni", "8j", 0.0679, 0.2209, 0.5], ["Zn", "4g", 0.1781, 0.6781, 0], ["Ga", "2a", 0, 0, 0], ["B", "4g", 0.3766, 0.8766, 0]], "relaxed_in": "r²SCAN", "starting_structure": "a calculated one from the Alexandria database"}, "values": {"plasma_frequency_eV": 3.84, "rms_fermi_velocity_1e5_m_per_s": 3.87, "resistivity_times_mean_free_path_1e-16_ohm_m2": 14.0, "lowest_plasma_frequency_eV": 3.04, "highest_plasma_frequency_eV": 5.06, "resistivity_times_mean_free_path_along_best_axis_1e-16_ohm_m2": 8.86, "resistivity_times_mean_free_path_along_worst_axis_1e-16_ohm_m2": 19.7}, "ground_state": {"method": "r²SCAN", "program": "dft", "energy_above_hull_meV_per_atom": 50, "magnetic_order": "none"}, "notes_on_the_results": {"notes": ["The plasma frequency is 3.04 eV in the ab plane and 5.06 along c, with a root mean square of 3.84. On their own k-mesh, these sums have 0.39 states per eV and atom at the Fermi level.", "The resistivity times λ is 19.7 × 10⁻¹⁶ Ω m² in the ab plane and 8.86 along c, with a harmonic mean of 14.0."]}, "run_times": {"this_property": ["r²SCAN single point with band energies, 7 runs (20 atoms, 224 k-points): from 18 s (bands at 120 k-points) to 70 s (bands at 672 k-points) on 16 vCPUs, summing to 4.7 min.", "BoltzTraP2, band interpolation and Boltzmann transport, 4 runs (20 atoms, 9 bands): from 4 s (54 irreducible k-points) to 7 s (672 irreducible k-points) on 4 vCPUs, summing to 20 s.", "Together these used 76 vCPU-minutes."]}}